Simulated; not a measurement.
{"series": "Knocking atoms off α-quartz SiO₂(0001) with 9.7 geminal silanols per nm², then modified (OH replaced by Cl: 9 in the cell, or 6.3 per nm²), along the normal", "what_changes": "the kicked atoms", "about": "These values are gathered from the members' own records, and the series may have further members that aren't given here. A pair of members is compared in the methods that have both. The methods disagree on it if two put it in opposite orders, each by more than any stated margin, and it's otherwise too close to tell if one is within that margin. Signs are counted likewise. A percentage is null where the mean size is within the margin. Agreement between methods doesn't show that they're right.", "quantities": [{"quantity": "the least kick that takes it off, in eV", "methods_and_checks": ["Molecular dynamics in r²SCAN in VASP, on few k-points, with each threshold found to within 3%. Where surfaces are compared, each has one site, chosen for its few bonds to the host, and beside a foreign atom if any is. It needn't be the easiest site. A group's atoms all get the same velocity, and the threshold for a recoil of just one of them could be quite different. A sample was searched again in other functionals. Three thresholds in r²SCAN were checked against electron-beam damage. A threshold's largest part is the energy to free an atom, which was checked by 24 elements' cohesive energies, without zero-point or spin–orbit terms. In r²SCAN those are a mean of 0.36 eV (6%) off, and the differences between elements 0.51 eV (25%), of which 94% have the right sign. The three thresholds meet the marks that were set beforehand, and those differences miss theirs, of 20%. Neither check has a surface of this sort, so it's unchecked."], "members": [{"member": "Si from atom 113, with 4 bonds to Cl and O", "note": "The search was stopped unfinished, for want of computing time. A kick of 23.3 eV took the Si off, as SiCl. One of 17.3 eV didn't. It probably has to squeeze past another atom. Its own record lists doubts."}, {"member": "SiCl from atom 114, with 3 bonds to O", "note": "A weaker kick tears the group apart, so this doesn't show how strongly its leading atom is held. Its own record lists doubts.", "r²SCAN": 34.8}, {"member": "SiCl₂ from atom 113, with 2 bonds to O", "note": "SiO(ClH) leaves. A weaker kick tears the group apart, so this doesn't show how strongly its leading atom is held. Its own record lists doubts.", "r²SCAN": 27.2, "PBEsol": 24.4, "RPBE": 21.5}]}, {"quantity": "the frozen removal energy, in eV", "methods_and_checks": ["In VASP, on few k-points. The energy to take the kicked atoms far away with every atom frozen, theirs and the slab's, as single points on the r²SCAN structure. The slab and the free atoms are each neutral, and each the lowest that a few starting spins led to. The other methods start from r²SCAN's electronic states, and only rVV10 has long-range dispersion. Nothing relaxes, so it's more than a desorption energy. It can't be measured."], "members": [{"member": "Si from atom 113, with 4 bonds to Cl and O", "note": "Its own record lists doubts.", "r²SCAN": 18.56, "r²SCAN+rVV10": 18.7, "PBEsol": 18.6, "RPBE": 17.04, "HSE06": 18.66}, {"member": "SiCl from atom 114, with 3 bonds to O", "note": "Its own record lists doubts.", "r²SCAN": 15.28, "r²SCAN+rVV10": 15.55, "PBEsol": 15.35, "RPBE": 13.77, "HSE06": 15.14}, {"member": "SiCl₂ from atom 113, with 2 bonds to O", "note": "Its own record lists doubts.", "r²SCAN": 10.25, "r²SCAN+rVV10": 10.65, "PBEsol": 10.18, "RPBE": 8.78, "HSE06": 9.93}], "agreement": {"margin": 0.1, "all methods": {"on_each_member's_sign": {"agree": 3, "disagree": 0}, "on_each_pair's_order": {"agree": 3, "disagree": 0}}, "r²SCAN+rVV10 against r²SCAN": {"on_each_member's_sign": {"agree": 3, "disagree": 0}, "on_each_pair's_order": {"agree": 3, "disagree": 0}, "mean_difference": 0.27, "mean_absolute_difference_as_percent_of_the_mean_size": 1.8, "mean_absolute_difference_in_changes_between_members_as_percent_of_their_mean_size": 3.1}, "PBEsol against r²SCAN": {"on_each_member's_sign": {"agree": 3, "disagree": 0}, "on_each_pair's_order": {"agree": 3, "disagree": 0}, "mean_difference": 0.0133, "mean_absolute_difference_as_percent_of_the_mean_size": 0.4, "mean_absolute_difference_in_changes_between_members_as_percent_of_their_mean_size": 1.7}, "RPBE against r²SCAN": {"on_each_member's_sign": {"agree": 3, "disagree": 0}, "on_each_pair's_order": {"agree": 3, "disagree": 0}, "mean_difference": -1.5, "mean_absolute_difference_as_percent_of_the_mean_size": 10.2, "mean_absolute_difference_in_changes_between_members_as_percent_of_their_mean_size": 0.6}, "HSE06 against r²SCAN": {"on_each_member's_sign": {"agree": 3, "disagree": 0}, "on_each_pair's_order": {"agree": 3, "disagree": 0}, "mean_difference": -0.12, "mean_absolute_difference_as_percent_of_the_mean_size": 1.3, "mean_absolute_difference_in_changes_between_members_as_percent_of_their_mean_size": 5.1}}}]}